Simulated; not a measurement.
{"step": "Ga• + H₂O → Ga–OH + H", "site": "a dangling bond on Ga, backed by two Sb and one O", "place": "0.2 Å into the GaSb from interface 1, the upper cation-terminated (001) face of GaSb under Al₂O₃", "stack": "Al₂O₃ on Ga-terminated GaSb(001)", "series": ["a molecule that passivates one dangling bond and frees an H atom (at H94, a dangling bond on Ga, backed by two Sb and one O) in a stack of Al₂O₃ on Ga-terminated GaSb(001), by the molecule"], "model": "The clean cell has 256 atoms and is 12.3 × 12.3 Å in the plane. It repeats 16 Å of GaSb and 12 Å of amorphous Al₂O₃, with no vacuum. The cell is a periodic stack of 16 Å of GaSb(001), at its own r²SCAN lattice in the plane, and 12 Å of amorphous Al₂O₃, of about 3.1 g/cm³. The channel's two faces have 34 Ga–O and 3 Ga–H bonds. Three of the crystal's own bonds beside them have opened. The film has just enough oxygen to close every shell. The learned potentials NEP89 and PET-MAD melted the film and cooled it over about 110 ps, with restraints that kept the faces' chosen bonds, the layers and a small dipole, and kept it from crystallising. It was chosen from several such quenches for a clean gap and a weak field in the channel, in r²SCAN. r²SCAN made and undid 12 defects in it, to let it settle, and relaxed its atoms and its period. A real interface has many local structures, and this is only one model.", "method": "Plane-wave PAW DFT in our DFT code, with waves that fade out about a cutoff of 510 eV and end at 561, the one k-point (¼, ¼, ¼) and 0.01 eV of Gaussian smearing. A model of springs sketched routes for this step, with its possible partners and the sides from which they meet. A learned potential followed those, and proposed 4 routes. The meta-GGA r²SCAN took a single point at each one's top, and relaxed the ends of each, with all atoms free in a fixed lattice. It ran a climbing-image nudged elastic band of five inner images on 1 of them. The screened hybrid HSE06 then relaxed that route's ends and band again. The values in the double range-separated hybrid HISS and the long-range corrected hybrid LC-ωPBE are single points on HSE06's structures. The values in r²SCAN+rVV10 and the GGA RPBE are single points on r²SCAN's structures. The periodic images of each stage's fitted dipole are removed by this study's own model of layered dielectrics. Every functional's start, top and end were solved with a search for lower electronic states. This is one step at one site of one model, and another mechanism can be lower. The energies have no vibrations, tunnelling or temperature.", "known_errors": "Against 10 measured activation energies of H₂'s reaction with dangling bonds and of the H's loss, with zero-point terms, HSE06 was 0.35 eV off on average (16% of their size). That missed our marks, but beat predicting no change between like cases. The others' mean misses were: HISS 0.36 eV (17%), r²SCAN 0.39 eV (18%). At the Si and Ge of a channel, its barriers counted from H₂ in the gas were on average 0.33 eV too low (21%), and its energies to free an H atom 0.48 eV too high (18%). Some of the measured barriers count from H₂ dissolved in the oxide, which could move that first error by 0.1 eV (6%) either way. Those are all in Si, SiGe, SiC or SiO₂, and no other material's, passivant's or step's energy was checked. In 162 cases drawn at random, a wider search from another seed found a top over 0.1 eV lower in r²SCAN for 11, by up to 1.05 eV (65% of its barrier). In 124 cases, VASP's r²SCAN barrier on the same structures differed by 0.01 eV on average (0.9%). A site alone was relaxed once from the clean stack's structure, with no search for lower forms. ", "notes": ["In HSE06 the H that is given off ends bonded to Ga82, and not as a free atom.", "In HSE06 and r²SCAN the path passes a well of at least 0.23 eV, so it is more than one step, and only one of its tops was climbed.", "In r²SCAN the H that is given off ends bonded to Sb73 and Ga82, and not as a free atom.", "In r²SCAN another route's start, with the reactants placed otherwise, lies 0.24 eV under this one's, so the barrier from there is that much higher.", "In r²SCAN another route's end, with the products placed otherwise, lies 0.13 eV under this one's, so the barrier from there is that much higher."], "conventions": "The reaction energy is the end's less the start's. Each is this route's own local minimum, with the reactants or the products side by side, and their lowest form can lie well under it. Atoms keep their numbers in the clean stack, but for added ones and the site's own H, which follow those, and z runs across the layers. Each near atom is given in one periodic image, so a bond may cross the cell's edge. An IAO charge is an atom's charge in our DFT code's intrinsic atomic orbitals.", "bonds_in_HSE06": {"broken": ["O257–H259"], "formed": ["Ga82–H259", "Al213–O257"]}, "barrier_eV": {"HSE06": 0.49, "HISS": 0.53, "LC-ωPBE": 0.41, "r²SCAN": 0.41, "r²SCAN+rVV10": 0.42, "RPBE": 0.41}, "reverse_barrier_eV": {"HSE06": 0.88, "HISS": 1.05, "LC-ωPBE": 1.04, "r²SCAN": 0.86, "r²SCAN+rVV10": 0.83, "RPBE": 0.57}, "reaction_energy_eV": {"HSE06": -0.38, "HISS": -0.53, "LC-ωPBE": -0.63, "r²SCAN": -0.44, "r²SCAN+rVV10": -0.41, "RPBE": -0.16}, "eV over the neutral dangling bond alone and H₂O in the gas": {"start": {"HSE06": 0.32, "HISS": 0.22, "LC-ωPBE": 0.12, "r²SCAN": 0.08, "r²SCAN+rVV10": -0.14, "RPBE": 0.97}, "top": {"HSE06": 0.81, "HISS": 0.75, "LC-ωPBE": 0.53, "r²SCAN": 0.49, "r²SCAN+rVV10": 0.28, "RPBE": 1.38}, "end": {"HSE06": -0.06, "HISS": -0.3, "LC-ωPBE": -0.51, "r²SCAN": -0.36, "r²SCAN+rVV10": -0.56, "RPBE": 0.8}}, "agreement_of_the_functionals": {"spread_of_the_barrier": "0.12 eV, or 24% of HSE06's barrier", "all_give_the_reaction_energy_one_sign": true}, "paths": {"HSE06": {"distance_along_it_angstrom": [0.0, 0.86, 1.7, 2.59, 3.61, 4.62, 5.37], "uncorrected_energy_eV": [0.0, 0.49, 0.26, 0.18, -0.24, -0.01, -0.38], "lengths_angstrom": {"Ga82–H259": [2.48, 2.69, 2.9, 2.99, 3.19, 2.09, 1.63], "Al213–O257": [3.45, 3.47, 3.08, 2.31, 1.87, 1.91, 1.89], "O257–H259": [1.0, 1.46, 2.25, 2.75, 3.14, 2.98, 2.8]}}, "r²SCAN": {"distance_along_it_angstrom": [0.0, 0.9, 1.71, 2.73, 3.5, 4.43, 5.21], "uncorrected_energy_eV": [0.0, 0.41, 0.2, -0.05, -0.3, -0.07, -0.44], "lengths_angstrom": {"Ga82–O257": [2.03, 1.93, 1.89, 1.9, 1.9, 1.87, 1.88], "Ga82–H259": [2.48, 2.68, 2.89, 3.05, 3.15, 2.08, 1.63], "Al213–O257": [3.43, 3.43, 3.0, 2.1, 1.89, 1.92, 1.89], "O257–H259": [1.01, 1.45, 2.25, 2.88, 3.06, 2.93, 2.78]}}}, "hydrogen's_vibrations_in_r²SCAN": {"moving_atoms_with_all_others_held": ["H259"], "harmonic_modes_per_cm": {"start": [751, 1172, 2765], "top": [333, 817, 968], "end": [554, 572, 1465]}, "note": "The top's unstable mode needs atoms that are held here, so it isn't among these, and the top's zero-point term keeps a mode too many.", "zero_point_energy_to_add_eV": {"barrier": {"H": -0.159, "D": -0.113}, "reverse_barrier": {"H": -0.029, "D": -0.021}, "reaction_energy": {"H": -0.13, "D": -0.092}}}, "rates": {"about": "Estimates as (kT/h) exp(−barrier/kT), with any zero-point term above, and with no entropy or tunnelling. They are for atoms that already lie as at that end, so the supply of a reactant isn't in them. A barrier under 0.15 eV has none, nor has a path with no top between its ends, or an end that is held or that lies over a dip. The isotope ratio is from the harmonic partition functions of the modes above. An error of 0.1 eV is a factor of 18 at 125 °C, and of 6 at 400 °C.", "forward at 125 °C": {"log10_per_second": {"HSE06": 8.7, "HISS": 8.2, "LC-ωPBE": 9.7, "r²SCAN": 9.7, "r²SCAN+rVV10": 9.6, "RPBE": 9.7}, "spread_in_decades": 1.5, "rate_over_that_with_D_for_every_moving_H": 3.2}, "forward at 400 °C": {"log10_per_second": {"HSE06": 10.7, "HISS": 10.4, "LC-ωPBE": 11.3, "r²SCAN": 11.3, "r²SCAN+rVV10": 11.2, "RPBE": 11.3}, "spread_in_decades": 0.9, "rate_over_that_with_D_for_every_moving_H": 1.7}, "reverse at 125 °C": {"log10_per_second": {"HSE06": 2.1, "HISS": 0.0, "LC-ωPBE": 0.1, "r²SCAN": 2.4, "r²SCAN+rVV10": 2.8, "RPBE": 6.1}, "spread_in_decades": 6.1, "rate_over_that_with_D_for_every_moving_H": 1.2}, "reverse at 400 °C": {"log10_per_second": {"HSE06": 6.8, "HISS": 5.5, "LC-ωPBE": 5.6, "r²SCAN": 6.9, "r²SCAN+rVV10": 7.1, "RPBE": 9.1}, "spread_in_decades": 3.6, "rate_over_that_with_D_for_every_moving_H": 1.1}}, "electrons_in_HSE06": {"gap of GaSb, eV": 0.56, "start": {"iao_charges": {"O257": -0.64, "H258": 0.38, "H259": 0.33, "Ga82": 0.51}, "hirshfeld_spins": {"Ga82": 0.35, "Sb74": 0.19, "O89": 0.06, "Ga69": 0.06}, "localised orbitals over the valence edge of GaSb": [{"eV": -0.12, "spin": "up", "filling": 1.0, "largest_shares": {"Ga82": 0.28, "Sb74": 0.18, "Ga69": 0.05, "O134": 0.05}}, {"eV": 0.96, "spin": "down", "filling": 0.0, "largest_shares": {"Ga82": 0.2, "Sb74": 0.13, "Ga69": 0.09, "Sb61": 0.04}}]}, "top": {"iao_charges": {"O257": -0.69, "H258": 0.38, "H259": 0.11, "Ga82": 0.53}, "hirshfeld_spins": {"Ga82": 0.36, "Sb74": 0.15, "O89": 0.06, "Ga69": 0.06}, "localised orbitals over the valence edge of GaSb": [{"eV": 0.09, "spin": "up", "filling": 1.0, "largest_shares": {"Ga82": 0.3, "Sb74": 0.16, "Ga69": 0.06, "O134": 0.05}}]}, "end": {"iao_charges": {"O257": -0.72, "H258": 0.38, "H259": -0.16, "Ga82": 0.63}, "hirshfeld_spins": {"Sb73": 0.44, "Ga82": 0.11}, "localised orbitals over the valence edge of GaSb": [{"eV": -0.19, "spin": "up", "filling": 1.0, "largest_shares": {"Sb73": 0.29, "H259": 0.13, "Ga82": 0.06, "Sb59": 0.05}}, {"eV": 0.76, "spin": "down", "filling": 0.0, "largest_shares": {"Sb73": 0.25, "H259": 0.11, "Ga82": 0.06, "Sb59": 0.04}}]}}, "ends_in_HSE06": {"start": [{"atom": "O257", "bonds_angstrom": {"H258": 0.996, "H259": 0.999, "Ga82": 2.022}, "bond_angles_degrees": [105.3, 105.3, 113.3]}, {"atom": "H258", "bonds_angstrom": {"O257": 0.996}}, {"atom": "H259", "bonds_angstrom": {"O257": 0.999}}, {"atom": "Ga82", "bonds_angstrom": {"O89": 1.849, "O257": 2.022, "Sb74": 2.719}, "bond_angles_degrees": [92.1, 100.8, 133.6]}], "end": [{"atom": "O257", "bonds_angstrom": {"H258": 0.968, "Ga82": 1.878, "Al213": 1.892}, "bond_angles_degrees": [99.1, 110.6, 148.2]}, {"atom": "H258", "bonds_angstrom": {"O257": 0.968}}, {"atom": "H259", "bonds_angstrom": {"Ga82": 1.635}}, {"atom": "Ga82", "bonds_angstrom": {"H259": 1.635, "O89": 1.84, "O257": 1.878, "Sb74": 2.654}, "bond_angles_degrees": [97.0, 102.9, 105.4, 108.0, 111.8, 129.7]}]}, "near_atoms_in_HSE06_angstrom": {"start": {"H259": [0.16, -0.16, 0.51], "O257": [0.44, -0.55, 1.39], "Sb73": [-0.91, 0.68, -1.31], "H258": [-0.28, -0.29, 2.03], "Ga82": [0.53, -2.55, 1.07], "O208": [2.12, 1.72, 0.99], "O89": [-1.28, -2.75, 1.4], "Al119": [3.03, 0.37, 1.79], "O193": [-1.39, 0.28, 3.11], "Al182": [1.06, 2.89, 1.7], "Sb74": [2.04, -2.64, -1.19], "O190": [3.57, -1.07, 1.02], "O140": [0.39, 2.21, 3.22], "O115": [2.22, -0.13, 3.33], "Al247": [-3.13, 0.19, 2.53], "Ga81": [-2.38, -3.65, 0.22], "Al181": [-1.55, 2.1, 3.5], "O150": [-3.37, -1.5, 2.56], "Al205": [1.33, 1.07, 4.25], "O155": [-0.84, -2.23, 4.08], "Al202": [-1.22, -0.64, 4.65], "Al173": [-2.29, -3.0, 3.06], "Al213": [2.42, -1.86, 3.88], "O134": [1.69, -3.49, 3.62], "O252": [0.22, 0.2, 5.31], "O136": [4.07, -2.14, 3.42], "Al248": [0.08, -3.76, 4.41], "O161": [1.83, -1.77, 5.55]}, "top, those over 0.1 Å from the start": {"H259": [0.0, 0.0, 0.0], "O257": [0.62, -0.51, 1.22], "Sb73": [-0.96, 0.79, -1.33], "H258": [-0.04, -0.23, 1.87], "Ga82": [0.55, -2.42, 1.05], "O208": [2.06, 1.77, 0.91], "Al119": [2.83, 0.32, 1.71]}, "end, those over 0.1 Å from the start": {"H259": [-0.35, -0.51, -0.01], "O257": [1.0, -1.41, 2.27], "Sb73": [-1.08, 0.9, -1.42], "H258": [0.32, -0.8, 2.59], "Ga82": [0.21, -1.91, 0.64], "O89": [-1.22, -2.82, 1.35], "Al119": [3.18, 0.43, 1.85], "O190": [3.68, -0.98, 1.0], "O115": [2.48, 0.1, 3.45], "Al205": [1.41, 1.15, 4.29], "Al213": [2.24, -1.82, 3.64], "O134": [1.67, -3.59, 3.61], "O136": [3.96, -2.17, 3.37], "O161": [1.77, -1.78, 5.41]}}, "run_times": ["r²SCAN relaxation in our DFT code (256 atoms): 137 s on 16 vCPUs (AMD EPYC).", "r²SCAN single point with a search for lower states in our DFT code, 4 runs (256 to 258 atoms): 99 to 607 s each on 32 vCPUs (AMD EPYC, Intel Xeon).", "sketches of the reaction's routes from a model of springs: 6 s on 2 vCPUs (AMD EPYC).", "searches for saddles and their ends with a learned potential, and not DFT (258 atoms): 150 s on one shared H100.", "r²SCAN single point in our DFT code, 4 runs (258 atoms): 154 to 370 s each on 16 vCPUs (AMD EPYC, AMD EPYC 9755, Intel Xeon).", "r²SCAN relaxation of a reaction's end in our DFT code, 8 runs (258 atoms): 338 to 1,082 s each on 16 vCPUs (AMD EPYC, Intel Xeon, Intel Xeon 6975P-C).", "r²SCAN elastic band in our DFT code (258 atoms): 4,349 s on 32 vCPUs (Intel Xeon).", "r²SCAN relaxation of a reaction's end in our DFT code (255 atoms): 19 s on one H100.", "r²SCAN single point with a search for lower states in our DFT code (255 atoms): 32 s on one H100.", "HSE06 relaxation in our DFT code (256 atoms): 346 s on 32 vCPUs (AMD EPYC).", "HSE06 single point with a search for lower states in our DFT code (256 atoms): 52 s on one H200.", "HSE06 relaxation of a reaction's end in our DFT code, 2 runs (258 atoms): 633 to 1,710 s each on 32 vCPUs (AMD EPYC, Intel Xeon).", "HSE06 elastic band in our DFT code (258 atoms): 329 s on one H100.", "HSE06 single point with a search for lower states in our DFT code, 3 runs (258 atoms): 1,230 to 1,627 s each on 32 vCPUs (AMD EPYC, Intel Xeon).", "HSE06 relaxation of a reaction's end in our DFT code (255 atoms): 35 s on one H100.", "HSE06 single point with a search for lower states in our DFT code (255 atoms): 91 s on one H100.", "HISS single point with a search for lower states in our DFT code, 3 runs (258 atoms): 1,269 to 2,138 s each on 32 vCPUs (Intel Xeon).", "HISS single point with a search for lower states in our DFT code (256 atoms): 76 s on one H200.", "HISS single point with a search for lower states in our DFT code (255 atoms): 91 s on one H100.", "RPBE single point with a search for lower states in our DFT code, 3 runs (258 atoms): 128 to 432 s each on 32 vCPUs (AMD EPYC, Intel Xeon).", "RPBE single point with a search for lower states in our DFT code, 2 runs (255 to 256 atoms): 13 to 20 s each on one H100.", "r²SCAN+rVV10 single point with a search for lower states in our DFT code, 3 runs (258 atoms): 340 to 515 s each on 32 vCPUs (Intel Xeon).", "r²SCAN+rVV10 single point with a search for lower states in our DFT code, 2 runs (255 to 256 atoms): 22 to 28 s each on one H100.", "LC-ωPBE single point with a search for lower states in our DFT code, 3 runs (258 atoms): 2,824 to 5,289 s each on 32 vCPUs (AMD EPYC, Intel Xeon).", "LC-ωPBE single point with a search for lower states in our DFT code, 2 runs (255 to 256 atoms): 114 to 161 s each on one H100.", "r²SCAN displacements of hydrogen in our DFT code, 3 runs (258 atoms): 650 to 945 s each on 16 vCPUs (AMD EPYC, AMD EPYC 9755, Intel Xeon 6975P-C)."]}